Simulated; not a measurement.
{"formula": "PdPt6Sb2", "space_group": "Immm", "property": "plasma frequency and Fermi velocity", "method": {"name": "r²SCAN", "program": "The DFT code and BoltzTraP2 26.3.1", "known_error": "In our tests on 28 metals, its plasma frequencies missed the measured ones by 13% in the median and were mostly too high, most of all in the magnets Fe and FeSn, at 1.7 and 2.6 times the measured."}, "notes": ["BoltzTraP2 interpolated the bands from 1513 irreducible k-points. The sums over the Fermi surface are at 300 K, without spin–orbit coupling. The plasma frequency is Drude's, unscreened. All electrons are taken to have one mean free path λ, which isn't calculated. Correlations that make electrons heavier are left out."], "values": {"plasma_frequency_eV": 4.46, "rms_fermi_velocity_1e5_m_per_s": 4.96, "resistivity_times_mean_free_path_1e-16_ohm_m2": 13.5, "lowest_plasma_frequency_eV": 2.94, "highest_plasma_frequency_eV": 5.55, "resistivity_times_mean_free_path_along_best_axis_1e-16_ohm_m2": 9.73, "resistivity_times_mean_free_path_along_worst_axis_1e-16_ohm_m2": 28.8}, "structure": {"cell": {"a": 4.106, "b": 5.716, "c": 13.359}, "sites": [["Pd", "2a", 0, 0, 0], ["Pt", "4i", 0, 0, 0.2104], ["Pt", "8l", 0, 0.2595, 0.3988], ["Sb", "4j", 0.5, 0, 0.3435]], "relaxed_in": "r²SCAN", "starting_structure": "a calculated one from the Alexandria database"}, "ground_state": {"method": "r²SCAN", "program": "dft", "energy_above_hull_meV_per_atom": 115, "magnetic_order": "none"}, "notes_on_the_results": {"notes": ["The plasma frequency is 5.55 eV along a, 4.51 along c and 2.94 along b, with a root mean square of 4.46. On their own k-mesh, these sums have 0.54 states per eV and atom at the Fermi level.", "The resistivity times λ is 9.73 × 10⁻¹⁶ Ω m² along a, 11.9 along c and 28.8 along b, with a harmonic mean of 13.5."]}, "run_times": {"this_property": ["r²SCAN single point with band energies (9 atoms, 320 k-points, bands at 93 k-points): 60 s on 4 vCPUs (Intel Xeon).", "r²SCAN single point with band energies, 7 runs (9 atoms, 320 k-points): from 25 s (bands at 320 k-points) to 43 s (bands at 757 k-points) on 16 vCPUs (Intel Xeon), summing to 3.9 min.", "BoltzTraP2, band interpolation and Boltzmann transport, 4 runs (9 atoms, 7 bands): from 4 s (93 irreducible k-points) to 14 s (1,513 irreducible k-points) on 4 vCPUs (Intel Xeon), summing to 30 s.", "Together these used 68 vCPU-minutes."]}}